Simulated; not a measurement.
{"title": "First ligand exchange, on β-Si₃N₄(0001) with 6.0 NH₂ and 6.0 NH per nm²: LaCp₃ binds at N–H and loses Cp as CpH", "sort": "first ligand exchange", "process": "Steps of this sort occur in a precursor's half-cycle of atomic layer deposition. These molecules and this surface are one of many combinations that were calculated for comparison, and need not be a working process.", "equation": "N–H* + LaCp₃ → N–La(C₅H₅)₂* + CpH", "notation": "A star marks what is bound to the surface. Cp is cyclopentadienyl.", "surface": "β-Si₃N₄(0001) with 6.0 NH₂ and 6.0 NH per nm²", "molecules": ["LaCp₃, tris(cyclopentadienyl)lanthanum", "CpH, cyclopentadiene"], "series": [{"series": "on several surfaces: LaCp₃ binds at X–H and loses Cp as CpH", "what_changes": "the surface", "here": "β-Si₃N₄(0001) with 6.0 NH₂ and 6.0 NH per nm²"}, {"series": "on β-Si₃N₄(0001) with 6.0 NH₂ and 6.0 NH per nm²: M(C₅H₅)₃ binds at N–H and loses Cp as CpH", "what_changes": "the central atom M", "here": "La"}, {"series": "on β-Si₃N₄(0001) with 6.0 NH₂ and 6.0 NH per nm²: LaL₃ binds at N–H and loses L as HL", "what_changes": "the ligand L", "here": "Cp"}], "method": {"slab": "The slab was cut from the bulk crystal, with five atomic planes. Its lowest layers are held at the bulk's places, and their cut bonds are capped with H. Its top was annealed with the learned potential PET-MAD-S 1.6, and r²SCAN+rVV10 then chose among several forms. The cell has r²SCAN+rVV10's own lattice constants. The crystal's own narrow channels run straight through the slab, to its held back. For this record DFT relaxed all but the 60 held atoms of the slab's 159 (Si₄₅N₆₉H₄₅), in a periodic cell of 13.16 by 13.16 Å at 120° (1.50 nm²) that is 27.5 Å high. Any DFT that went into making the slab beforehand, as for its lattice constants, was done in our DFT code, another plane-wave PAW code.", "dft": "Plane-wave PAW DFT in VASP 6.6.1, with a cutoff of 500 eV, the Γ point alone, Gaussian smearing of 0.01 eV and a dipole correction. Each gas is one molecule in a box, at the same cutoff. The PAW datasets are VASP's C_GW_new, H_GW, La_GW, N_GW_new and Si, whose projectors are applied in real space on slabs. Structures were converged on r²SCAN+rVV10's own forces, to 0.03 eV/Å unless a doubt says otherwise, by our optimiser, in which a learned potential only chooses the next point. Each energy is then a single point from a fresh start, with its total moment held at a whole number. Where a closed shell on a slab had orbitals that polarise easily, or a narrow gap, a start with opposed moments was tried too, and a triplet if that won, if the gap was narrow or, in r²SCAN+rVV10, if one atom had filled and empty levels close together. A molecule with a small gap was tried at other total moments. Other methods began from r²SCAN+rVV10's moments, and on a slab kept an open shell's total. The lowest state is given, and that search can miss a lower one. The values in HSE06-D3(BJ), rev-vdW-DF2 and RPBE are such single points on r²SCAN+rVV10's structures, and not those methods' own minima or saddles. RPBE has no dispersion term, so can put a state that dispersion binds, as it does a large adsorbed molecule, far too high. Short launches in RPBE start each run, seed its spins, and print the charges of r²SCAN+rVV10's orbitals, which they then hold still. Their energies and forces, of which VASP can warn, aren't used.", "search": "Paths were searched with the potential PET-MAD (PET-MAD-S 1.6, learned from r²SCAN without spin), with D3(BJ) added. From 18 choices of reacting atoms it relaxed 223 poses with the bonds half made, tried to climb from 32 of them to saddles, and drove the bonds from 20 other starts, and found 46 paths, repeats included. The choices were of these sorts: at an NH₂ bonded to one Si, with that group's own hydrogen; at an NH bonded to two Si, with that group's own hydrogen; at an NH₂ bonded to one Si, with the proton of a neighbour, an NH bonded to two Si; at an NH bonded to two Si, with the proton of a neighbour, an NH₂ bonded to one Si; at an NH bonded to two Si, with that group's own hydrogen, from a start that also touches an NH₂ bonded to one Si; at an NH₂ bonded to one Si, with that group's own hydrogen, from a start that also touches an NH bonded to two Si; at an NH₂ bonded to one Si, with that group's own hydrogen, from a start that also touches an NH₂ bonded to one Si. A second learned potential made 178 further searches for saddles and relaxed 200 poses of the adsorbed gas. The path that is given began as the second potential's proposal. 8 of the lowest paths were then tried in DFT. The record gives one that runs downhill from the gas if there is one, and otherwise the lowest, preferring those without side reactions. Each saddle has a negative curvature in DFT, and was followed down on both sides. A lower path, or another reaction altogether, may exist. Any barrier between the gas and the path's start wasn't searched for in DFT.", "clusters": "A value “on a cluster” is the slab's in HSE06-D3(BJ), plus the named method's less HSE06-D3(BJ)'s on C15H26LaN3Si3, which is cut from each structure around the reacting atoms, with H on its 7 cut bonds. A gas is its own cluster. Those runs are PySCF's, all-electron and scalar-relativistic (X2C), with density fitting and no counterpoise correction. The functionals are in x2c-TZVPPall with added diffuse functions, and the VV10 and rVV10 terms are evaluated on densities that were converged without them. Whatever the cluster leaves out, such as most of a molecule's binding by dispersion, stays the hybrid's. As a test of the cut, the change from r²SCAN+rVV10 to HSE06-D3(BJ) in the barrier differs by 0.03 eV between cluster and slab, or 2% of that value. In six other cases, ωB97M-V's values on a cluster lay a mean 0.07 eV (6%) from its values on the whole slab in our DFT code, mostly binding more, and 0.19 eV (25%) for one adsorption.", "zero_point_terms": "They are harmonic, from the vibrations of 19 atoms at and around the reacting bonds, with all the others held. Each is for r²SCAN+rVV10's own states, and needn't suit a method whose value is between others. None is given for a value whose free molecule isn't wholly among those atoms. DFT's are from central differences of 0.03 Å, which soften the turning of an X–H, so that a free H₂'s or HF's reads up to about 200i cm⁻¹. "}, "known_errors": ["This sort of step missed our check against measurements. Against 4 measured apparent activation energies, of silanes with silica's OH and of water with Al–CH₃, with zero-point terms added, r²SCAN+rVV10 was off by 0.27 eV on average (31% of their mean size), and too low in 2. On the same structures the error was 0.26 eV (30%) in HSE06-D3(BJ), 0.28 eV (33%) in rev-vdW-DF2, 0.48 eV (56%) in RPBE. Of 5 differences over 0.3 eV between those cases, r²SCAN+rVV10 had the right sign in 3, and was off by 0.45 eV (55%) on average. One reference was measured in supercritical CO₂, and one is our slope through two measured rates. No barrier of a metal precursor, or on a nitride, was checked. As a rough test of energies, one molecule's ligand exchanges in r²SCAN+rVV10 released this share of a whole cycle's measured heat, which includes the film's condensation: 72% for Al₂O₃. These checks, and any counts of repeated searches, are from calculations in our DFT code, another code. On our DFT code's structures for 81 cases, VASP's barriers and energies differed from that code's by a mean 0.016 eV in r²SCAN+rVV10 (1.4% of their mean size), by 0.009 eV or less in HSE06-D3(BJ) and RPBE (under 1%), and by 0.031 eV in rev-vdW-DF2 (3%). In the 38 quickest of 64 cases that were repeated whole, r²SCAN+rVV10's values differed by a median 0.013 eV (1%). But three of those searches ended with another path or site, and had values up to fourfold, or 1.5 eV, apart.", "In 97 random steps of this kind, searched with one potential, a second search with twice the tries found a path more than 0.1 eV lower, or one with no barrier, in 16, where barriers averaged 0.9 eV. Three slower ones hadn't ended, and neither search can find a mechanism that wasn't among its routes.", "In our DFT code, a finer k-mesh moved barriers and reaction energies by under 0.01 eV on average (under 1%), and by 0.17 eV at most.", "Energies are electronic ones, extrapolated to no smearing, with no zero-point, thermal or entropy terms and no spin–orbit coupling. They hold for this slab and coverage, and the slab's size wasn't varied for this case."], "reacting_bonds": {"site_and_mechanism": "at an NH₂ bonded to one Si, with that group's own hydrogen, from a start that also touches an NH₂ bonded to one Si", "bonds_to_form": ["H147–C171", "La160–N143"], "bonds_to_break": ["N143–H147"], "pairs_that_the_search_drew_together": ["La160–N134"], "bonds_free_to_break_or_stay": ["La160–C171", "La160–C172", "La160–C173", "La160–C174", "La160–C175"]}, "outcome": "Two saddles were found on the path. The path's largest rise is from the path's start to the products apart.", "values": [{"quantity": "barrier", "definition": "The energy of saddle 2 less that of the path's start. It's the path's largest rise from a minimum to a later saddle.", "eV": {"r²SCAN+rVV10": 1.59, "HSE06-D3(BJ)": 1.63, "rev-vdW-DF2": 1.54, "RPBE": 1.89, "ωB97M-V on a cluster": 1.76}, "agreement": "The slab's 3 methods with dispersion span 0.09 eV, or 6% of r²SCAN+rVV10's value.", "zero_point_term_to_add_eV": {"r²SCAN+rVV10": -0.17}}, {"quantity": "saddle's energy from the gas", "definition": "The energy of saddle 2 less that of the reactants apart. It's negative where the saddle lies below the gas's level.", "eV": {"r²SCAN+rVV10": 0.37, "HSE06-D3(BJ)": 0.29, "rev-vdW-DF2": 0.49, "RPBE": 2.4, "ωB97M-V on a cluster": 0.43}, "agreement": "The slab's 3 methods with dispersion agree on the sign, and span 0.20 eV, or 54% of r²SCAN+rVV10's value. RPBE, without dispersion, has the same sign as r²SCAN+rVV10."}, {"quantity": "reverse barrier", "definition": "The energy of saddle 2 less that of the path's end. It's the largest such rise on the way back from the path's end.", "eV": {"r²SCAN+rVV10": 0.2, "HSE06-D3(BJ)": 0.27, "rev-vdW-DF2": 0.21, "RPBE": 0.4, "ωB97M-V on a cluster": 0.43}, "agreement": "The slab's 3 methods with dispersion span 0.07 eV, or 35% of r²SCAN+rVV10's value.", "zero_point_term_to_add_eV": {"r²SCAN+rVV10": -0.1}}, {"quantity": "largest rise", "definition": "Each method's own largest rise from one state to a later one, between the reactants and the products, among the states that it calculated. In r²SCAN+rVV10 it's from the path's start to the products apart.", "eV": {"r²SCAN+rVV10": 1.92, "HSE06-D3(BJ)": 1.87, "rev-vdW-DF2": 1.76, "RPBE": 2.4, "ωB97M-V on a cluster": 1.86}, "agreement": "The slab's 3 methods with dispersion span 0.16 eV, or 8% of r²SCAN+rVV10's value.", "zero_point_term_to_add_eV": {"r²SCAN+rVV10": -0.09}}, {"quantity": "adsorption energy", "definition": "The energy of the path's start less that of the reactants apart. It's negative where the gas binds, before it reacts. Only places near the reacting sites were searched.", "eV": {"r²SCAN+rVV10": -1.23, "HSE06-D3(BJ)": -1.33, "rev-vdW-DF2": -1.05, "RPBE": 0.51, "ωB97M-V on a cluster": -1.33}, "agreement": "The slab's 3 methods with dispersion agree on the sign, and span 0.28 eV, or 23% of r²SCAN+rVV10's value. RPBE, without dispersion, has the opposite sign to r²SCAN+rVV10."}, {"quantity": "reaction energy", "definition": "The energy of the products apart less that of the reactants apart. It's negative where the step releases energy. The surface after was relaxed from this path's end, and may not be in its lowest form.", "eV": {"r²SCAN+rVV10": 0.69, "HSE06-D3(BJ)": 0.54, "rev-vdW-DF2": 0.72, "RPBE": 1.54, "ωB97M-V on a cluster": 0.53}, "agreement": "The slab's 3 methods with dispersion agree on the sign, and span 0.18 eV, or 26% of r²SCAN+rVV10's value. RPBE, without dispersion, has the same sign as r²SCAN+rVV10."}, {"quantity": "reaction energy to the lowest product found", "definition": "The same equation's energy, to the lowest product of a separate search over sites and conformers, which a learned potential proposed and DFT relaxed. No path to that product was calculated. This case's series take this value. Its route or site, before it relaxed: at an NH₂ bonded to one Si, with that group's own hydrogen, from a start that also touches an NH₂ bonded to one Si. In it N134 is bonded to H140, H137 and Si86; N143 is bonded to H149, Si89 and La160.", "eV": {"r²SCAN+rVV10": 0.32, "HSE06-D3(BJ)": 0.15, "rev-vdW-DF2": 0.35, "RPBE": 1.11}, "agreement": "The slab's 3 methods with dispersion agree on the sign, and span 0.20 eV, or 62% of r²SCAN+rVV10's value. RPBE, without dispersion, has the same sign as r²SCAN+rVV10."}, {"quantity": "reaction energy before anything leaves", "definition": "The energy of the path's end less that of the reactants apart.", "eV": {"r²SCAN+rVV10": 0.17, "HSE06-D3(BJ)": 0.03, "rev-vdW-DF2": 0.28, "RPBE": 1.99, "ωB97M-V on a cluster": 0.0}, "agreement": "The slab's 3 methods with dispersion agree on the sign, and span 0.25 eV, or 147% of r²SCAN+rVV10's value. RPBE, without dispersion, has the same sign as r²SCAN+rVV10."}, {"quantity": "desorption energy of what leaves", "definition": "The energy of the products apart less that of the path's end. It includes the surface's relaxation afterwards, and no barrier to it was searched for.", "eV": {"r²SCAN+rVV10": 0.52, "HSE06-D3(BJ)": 0.51, "rev-vdW-DF2": 0.44, "RPBE": -0.46, "ωB97M-V on a cluster": 0.53}, "agreement": "The slab's 3 methods with dispersion agree on the sign, and span 0.08 eV, or 15% of r²SCAN+rVV10's value. RPBE, without dispersion, has the opposite sign to r²SCAN+rVV10.", "zero_point_term_to_add_eV": {"r²SCAN+rVV10": -0.02}}], "rate_constants": {"about": "log₁₀ of rates in s⁻¹ over one saddle at one site, by harmonic transition-state theory. Each takes its method's energies, and r²SCAN+rVV10's quantum vibrations of the atoms that the zero-point terms cover, with those under 50 cm⁻¹ raised to that. The spread is that of the methods with dispersion. It isn't the whole error, since tunnelling, other paths, anharmonic motion and the other atoms' entropy are left out. None is given where a barrier is too low for the theory, or from a molecule that the method binds by under 3kT. They haven't been checked against measurements, and aren't rates of growth or etching.", "tables": [{"of": "From the path's start over saddle 2. The molecule can desorb instead, so this doesn't rank gases by how readily they react. The products lie above this saddle, so the whole step can be far slower.", "rates": [{"celsius": 100, "log10_per_second": {"r²SCAN+rVV10": -5.8, "HSE06-D3(BJ)": -6.3, "rev-vdW-DF2": -5.1, "RPBE": null, "ωB97M-V on a cluster": -8.1}, "spread_in_decades": 3.0}, {"celsius": 200, "log10_per_second": {"r²SCAN+rVV10": -1.7, "HSE06-D3(BJ)": -2.0, "rev-vdW-DF2": -1.1, "RPBE": null, "ωB97M-V on a cluster": -3.4}, "spread_in_decades": 2.3}, {"celsius": 300, "log10_per_second": {"r²SCAN+rVV10": 1.0, "HSE06-D3(BJ)": 0.7, "rev-vdW-DF2": 1.5, "RPBE": null, "ωB97M-V on a cluster": -0.4}, "spread_in_decades": 1.9}, {"celsius": 400, "log10_per_second": {"r²SCAN+rVV10": 2.9, "HSE06-D3(BJ)": 2.7, "rev-vdW-DF2": 3.3, "RPBE": null, "ωB97M-V on a cluster": 1.7}, "spread_in_decades": 1.6}]}, {"of": "Backwards from the path's end over saddle 2. The molecule can desorb instead, so this doesn't rank gases by how readily they react.", "rates": [{"celsius": 100, "log10_per_second": {"r²SCAN+rVV10": 10.9, "HSE06-D3(BJ)": 10.0, "rev-vdW-DF2": 10.8, "RPBE": null, "ωB97M-V on a cluster": 7.8}, "spread_in_decades": 3.1}, {"celsius": 200, "log10_per_second": {"r²SCAN+rVV10": 11.2, "HSE06-D3(BJ)": 10.5, "rev-vdW-DF2": 11.1, "RPBE": null, "ωB97M-V on a cluster": 8.7}, "spread_in_decades": 2.5}, {"celsius": 300, "log10_per_second": {"r²SCAN+rVV10": 11.4, "HSE06-D3(BJ)": 10.8, "rev-vdW-DF2": 11.3, "RPBE": null, "ωB97M-V on a cluster": 9.4}, "spread_in_decades": 2.0}, {"celsius": 400, "log10_per_second": {"r²SCAN+rVV10": 11.5, "HSE06-D3(BJ)": 11.0, "rev-vdW-DF2": 11.5, "RPBE": null, "ωB97M-V on a cluster": 9.8}, "spread_in_decades": 1.7}]}]}, "notes": ["HSE06-D3(BJ)'s exact exchange is on VASP's coarser grid (PRECFOCK = Fast). "], "states": {"about": "All of these are r²SCAN+rVV10's, unless a key names another method. An atom's number is its place in the cell, and a bonded neighbour is any atom within about 1.3 times the sum of the covalent radii, which at a saddle can be a mere contact. Energies count from the surface before the step, with any arriving gas far away. An imaginary wavenumber is from DFT's curvature along a direction that the optimiser's model gave, so its size is roughly a lower limit. Stiff vibrations are the harmonic ones above 1300 cm⁻¹, of the atoms around the reacting bonds alone. A slab's gap and edges are those of the whole thin slab at its k-points, surface states and underside included, so they aren't the material's own. Where a molecule has no bound empty level, its LUMO is a state of its box. The dipole is the whole cell's, and is positive where its positive end is on top. Bader's charges are from VASP's smooth valence density, in basins that critic2 found, and in tests lay up to 0.23 e from those of our DFT code (about 6% of Si's, and 10% of H's). Bader's charges are left out where their basins were doubtful, and on a slab with covalent bonds between like atoms, where their signs can mislead. Hirshfeld's are on another scale, and are usually several times smaller. ", "in_order": [{"state": "the surface before the step", "is": "a minimum", "lengths_Å": {"N143–H147": 1.01}, "stiff_vibrations_per_cm": [1524, 1529, 3501, 3502, 3601, 3602], "bonded_neighbours_Å": {"N134": "H140 1.01, H137 1.01, Si86 1.73", "N143": "H149 1.01, H147 1.01, Si89 1.73", "H147": "N143 1.01"}, "bader_charges_e": {"N134": -1.65, "N143": -1.66, "H147": 0.42}, "hirshfeld_charges_e": {"N134": -0.29, "N143": -0.29, "H147": 0.1}, "gap_eV": {"r²SCAN+rVV10": 3.7, "HSE06-D3(BJ)": 4.14}, "band_edges_from_the_vacuum_eV": {"r²SCAN+rVV10": {"highest_filled": -4.24, "lowest_empty": -0.54}, "HSE06-D3(BJ)": {"highest_filled": -4.87, "lowest_empty": -0.73}}, "dipole_e_Å": 0.75}, {"state": "the arriving gas", "is": "a molecule of LaC₁₅H₁₅", "lengths_Å": {"La160–C171": 2.82, "La160–C172": 2.82, "La160–C173": 2.84, "La160–C174": 2.83, "La160–C175": 2.82}, "bonded_neighbours_Å": {"La160": "15 C at 2.81 to 2.85", "C171": "H176 1.08, C175 1.41, C172 1.42, La160 2.82", "C172": "H177 1.08, C173 1.41, C171 1.42, La160 2.82", "C173": "H178 1.08, C172 1.41, C174 1.41, La160 2.84", "C174": "H179 1.08, C173 1.41, C175 1.42, La160 2.83", "C175": "H180 1.08, C171 1.41, C174 1.42, La160 2.82"}, "homo_lumo_gap_eV": {"r²SCAN+rVV10": 3.19, "HSE06-D3(BJ)": 3.77}}, {"state": "the path's start", "is": "a minimum", "energy_eV": -1.23, "lengths_Å": {"H147–C171": 2.41, "La160–N143": 4.97, "N143–H147": 1.01, "La160–N134": 2.83, "La160–C171": 2.91, "La160–C172": 2.88, "La160–C173": 2.84, "La160–C174": 2.86, "La160–C175": 2.89}, "bonded_neighbours_Å": {"N134": "H140 1.02, H137 1.02, Si86 1.77, La160 2.83", "N143": "H147 1.01, H149 1.01, Si89 1.71", "H147": "N143 1.01", "La160": "15 C at 2.82 to 2.91, N134 2.83", "C171": "H176 1.08, C172 1.41, C175 1.42, La160 2.91", "C172": "H177 1.08, C171 1.41, C173 1.41, La160 2.88", "C173": "H178 1.08, C174 1.41, C172 1.41, La160 2.84", "C174": "H179 1.08, C175 1.41, C173 1.41, La160 2.86", "C175": "H180 1.08, C174 1.41, C171 1.42, La160 2.89"}, "gap_eV": {"r²SCAN+rVV10": 3.73, "HSE06-D3(BJ)": 4.41}, "dipole_e_Å": 0.04}, {"state": "saddle 1", "is": "a saddle", "energy_eV": -0.54, "lengths_Å": {"H147–C171": 2.12, "La160–N143": 3.41, "N143–H147": 1.02, "La160–N134": 2.77, "La160–C171": 3.91, "La160–C172": 3.18, "La160–C173": 2.79, "La160–C174": 3.37, "La160–C175": 4.0}, "angles_deg": {"N143–H147–C171": 162, "La160–C171–H147": 58, "H147–N143–La160": 76, "C171–La160–N143": 50, "C172–La160–N143": 69, "C173–La160–N143": 81, "C174–La160–N143": 67, "C175–La160–N143": 49}, "bonded_neighbours_Å": {"N134": "H140 1.02, H137 1.02, Si86 1.76, La160 2.77", "N143": "H149 1.01, H147 1.02, Si89 1.72", "H147": "N143 1.02", "La160": "N134 2.77, 12 C at 2.79 to 3.18", "C171": "H176 1.08, C175 1.41, C172 1.41", "C172": "H177 1.08, C171 1.41, C173 1.42, La160 3.18", "C173": "H178 1.09, C174 1.42, C172 1.42, La160 2.79", "C174": "H179 1.08, C175 1.40, C173 1.42", "C175": "H180 1.08, C174 1.40, C171 1.41"}, "gap_eV": {"r²SCAN+rVV10": 3.2, "HSE06-D3(BJ)": 4.01}, "dipole_e_Å": -0.31}, {"state": "intermediate 1", "is": "a minimum", "energy_eV": -0.61, "lengths_Å": {"H147–C171": 2.12, "La160–N143": 2.99, "N143–H147": 1.03, "La160–N134": 2.75, "La160–C171": 4.32, "La160–C172": 3.47, "La160–C173": 2.83, "La160–C174": 3.51, "La160–C175": 4.34}}, {"state": "saddle 2", "is": "a saddle", "energy_eV": 0.37, "lengths_Å": {"H147–C171": 1.25, "La160–N143": 2.68, "N143–H147": 1.54, "La160–N134": 2.72, "La160–C171": 3.98, "La160–C172": 3.36, "La160–C173": 3.27, "La160–C174": 3.94, "La160–C175": 4.35}, "angles_deg": {"N143–H147–C171": 166, "La160–C171–H147": 47, "H147–N143–La160": 97, "C171–La160–N143": 44, "C172–La160–N143": 64, "C173–La160–N143": 77, "C174–La160–N143": 66, "C175–La160–N143": 48}, "imaginary_wavenumber_per_cm": 486, "bonded_neighbours_Å": {"N134": "H140 1.02, H137 1.02, Si86 1.77, La160 2.72", "N143": "H149 1.02, Si89 1.70, La160 2.68", "H147": "C171 1.25", "La160": "N143 2.68, N134 2.72, 10 C at 2.81 to 2.96", "C171": "H176 1.09, H147 1.25, C175 1.46, C172 1.46", "C172": "H177 1.09, C173 1.38, C171 1.46", "C173": "H178 1.08, C172 1.38, C174 1.44", "C174": "H179 1.08, C175 1.37, C173 1.44", "C175": "H180 1.08, C174 1.37, C171 1.46"}, "gap_eV": {"r²SCAN+rVV10": 3.38, "HSE06-D3(BJ)": 4.31}, "dipole_e_Å": -0.04}, {"state": "the path's end", "is": "a minimum", "energy_eV": 0.17, "lengths_Å": {"H147–C171": 1.1, "La160–N143": 2.51, "N143–H147": 2.55, "La160–N134": 2.74, "La160–C171": 4.36, "La160–C172": 3.47, "La160–C173": 3.5, "La160–C174": 4.38, "La160–C175": 4.8}, "bonded_neighbours_Å": {"N134": "H140 1.02, H137 1.02, Si86 1.77, La160 2.74", "N143": "H149 1.02, Si89 1.69, La160 2.51", "H147": "C171 1.10", "La160": "N143 2.51, N134 2.74, 10 C at 2.82 to 3.00", "C171": "H176 1.10, H147 1.10, C175 1.49, C172 1.49", "C172": "H177 1.08, C173 1.35, C171 1.49", "C173": "H178 1.08, C172 1.35, C174 1.46", "C174": "H179 1.08, C175 1.35, C173 1.46", "C175": "H180 1.08, C174 1.35, C171 1.49"}, "gap_eV": {"r²SCAN+rVV10": 3.08, "HSE06-D3(BJ)": 3.92}, "dipole_e_Å": 0.11}, {"state": "the surface after the step", "is": "a minimum", "lengths_Å": {"La160–N143": 2.47, "La160–N134": 2.73}, "stiff_vibrations_per_cm": [1559, 3452, 3509, 3512], "bonded_neighbours_Å": {"N134": "H140 1.02, H137 1.02, Si86 1.78, La160 2.73", "N143": "H149 1.02, Si89 1.69, La160 2.47", "La160": "N143 2.47, N134 2.73, N95 3.15, 10 C at 2.82 to 2.97"}, "gap_eV": {"r²SCAN+rVV10": 3.61, "HSE06-D3(BJ)": 4.25}, "band_edges_from_the_vacuum_eV": {"r²SCAN+rVV10": {"highest_filled": -5.07, "lowest_empty": -1.46}, "HSE06-D3(BJ)": {"highest_filled": -5.48, "lowest_empty": -1.23}}, "dipole_e_Å": 0.07, "other_bonds_since_the_reactants": "N95–La160 formed"}, {"state": "the leaving gas", "is": "a molecule of C₅H₆", "lengths_Å": {"H147–C171": 1.1}, "bonded_neighbours_Å": {"H147": "C171 1.10", "C171": "H147 1.10, H176 1.10, C172 1.49, C175 1.50", "C172": "H177 1.08, C173 1.35, C171 1.49", "C173": "H178 1.08, C172 1.35, C174 1.46", "C174": "H179 1.08, C175 1.35, C173 1.46", "C175": "H180 1.08, C174 1.35, C171 1.50"}, "hirshfeld_charges_e": {"H147": 0.06, "C171": -0.07, "C172": -0.05, "C173": -0.06, "C174": -0.06, "C175": -0.05}, "homo_lumo_gap_eV": {"r²SCAN+rVV10": 4.14, "HSE06-D3(BJ)": 4.99}}]}, "structures": {"about": "Positions in Å of the reacting groups and the atoms that hold them, with the vacuum along +z. The slab is periodic in its plane, so two bonded atoms may be printed a cell apart. The minima and saddles are r²SCAN+rVV10's.", "the path's start": "Si86 1.55 9.83 13.03; Si89 3.91 11.63 13.01; N134 1.98 9.01 14.53; H137 1.63 8.04 14.47; H140 2.99 8.90 14.52; N143 4.41 12.50 14.41; H147 4.03 12.19 15.29; H149 5.38 12.76 14.48; La160 2.05 9.26 17.35; C161 -0.37 7.90 16.77; C162 -0.78 9.20 17.18; C163 -0.53 9.30 18.56; C164 0.05 8.09 19.00; C165 0.12 7.22 17.89; H166 -0.43 7.50 15.76; H167 -1.21 9.97 16.55; H168 -0.74 10.17 19.17; H169 0.33 7.86 20.02; H170 0.50 6.21 17.91; C171 2.41 12.13 17.08; C172 1.36 11.97 18.01; C173 1.91 11.41 19.19; C174 3.30 11.23 18.99; C175 3.61 11.67 17.68; H176 2.32 12.59 16.11; H177 0.33 12.24 17.86; H178 1.37 11.18 20.10; H179 4.00 10.85 19.71; H180 4.60 11.68 17.25; C181 4.26 8.02 18.65; C182 3.34 6.98 18.41; C183 3.32 6.74 17.02; C184 4.24 7.62 16.40; C185 4.82 8.42 17.41; H186 4.52 8.42 19.62; H187 2.76 6.46 19.15; H188 2.69 6.02 16.50; H189 4.50 7.64 15.35; H190 5.57 9.19 17.27", "saddle 1": "Si86 1.55 9.84 13.00; Si89 3.90 11.59 13.04; N134 2.05 9.04 14.49; H137 1.50 8.20 14.66; H140 3.00 8.69 14.39; N143 4.39 12.09 14.61; H147 3.89 12.83 15.12; H149 5.38 12.27 14.74; La160 2.49 10.38 16.87; C161 -0.03 9.04 16.95; C162 -0.37 10.40 16.74; C163 -0.05 11.11 17.92; C164 0.49 10.19 18.85; C165 0.49 8.91 18.25; H166 -0.17 8.23 16.25; H167 -0.81 10.83 15.85; H168 -0.21 12.17 18.09; H169 0.81 10.42 19.86; H170 0.81 7.99 18.71; C171 3.31 14.20 16.63; C172 2.27 13.52 17.31; C173 2.87 12.73 18.33; C174 4.27 12.90 18.24; C175 4.53 13.81 17.21; H176 3.19 14.93 15.85; H177 1.21 13.72 17.20; H178 2.34 12.24 19.14; H179 5.01 12.45 18.89; H180 5.52 14.14 16.88; C181 4.58 9.52 18.57; C182 3.60 8.52 18.67; C183 3.54 7.83 17.45; C184 4.51 8.39 16.59; C185 5.15 9.44 17.28; H186 4.87 10.21 19.35; H187 3.00 8.32 19.55; H188 2.89 7.00 17.21; H189 4.75 8.04 15.59; H190 5.93 10.09 16.90", "saddle 2": "Si86 1.55 9.83 13.00; Si89 3.91 11.60 13.11; N134 2.06 9.01 14.49; H137 1.40 8.28 14.75; H140 2.93 8.52 14.34; N143 4.28 12.10 14.70; H147 4.09 13.51 15.29; H149 5.28 12.14 14.87; La160 2.72 10.78 16.44; C161 0.16 9.47 17.12; C162 -0.21 10.72 16.58; C163 0.21 11.72 17.48; C164 0.84 11.09 18.58; C165 0.78 9.70 18.36; H166 -0.04 8.50 16.69; H167 -0.78 10.88 15.68; H168 0.01 12.79 17.40; H169 1.22 11.57 19.47; H170 1.15 8.93 19.03; C171 4.03 14.52 16.04; C172 2.90 14.11 16.87; C173 3.40 13.56 18.03; C174 4.83 13.71 18.03; C175 5.20 14.33 16.88; H176 3.95 15.38 15.36; H177 1.85 14.18 16.59; H178 2.81 13.13 18.83; H179 5.49 13.39 18.83; H180 6.22 14.56 16.57; C181 4.85 10.30 18.31; C182 3.83 9.40 18.67; C183 3.71 8.44 17.63; C184 4.67 8.75 16.64; C185 5.37 9.91 17.06; H186 5.18 11.14 18.89; H187 3.26 9.43 19.58; H188 3.02 7.61 17.61; H189 4.86 8.18 15.74; H190 6.17 10.42 16.54", "the path's end": "Si86 1.55 9.82 13.00; Si89 3.91 11.63 13.12; N134 2.06 9.03 14.50; H137 1.39 8.32 14.79; H140 2.92 8.51 14.36; N143 4.17 12.21 14.68; H147 4.43 14.64 15.41; H149 5.13 12.45 14.92; La160 2.75 10.94 16.32; C161 0.20 9.60 17.19; C162 -0.22 10.81 16.60; C163 0.21 11.87 17.44; C164 0.88 11.30 18.55; C165 0.85 9.90 18.40; H166 0.01 8.60 16.80; H167 -0.82 10.92 15.71; H168 -0.03 12.92 17.32; H169 1.27 11.83 19.41; H170 1.27 9.17 19.08; C171 4.22 15.05 16.41; C172 3.09 14.32 17.06; C173 3.53 13.78 18.22; C174 4.94 14.11 18.41; C175 5.36 14.84 17.36; H176 4.00 16.11 16.25; H177 2.08 14.28 16.67; H178 2.93 13.21 18.93; H179 5.54 13.81 19.26; H180 6.35 15.24 17.21; C181 4.93 10.66 18.19; C182 3.94 9.79 18.67; C183 3.79 8.74 17.74; C184 4.72 8.96 16.69; C185 5.43 10.15 16.97; H186 5.30 11.55 18.69; H187 3.39 9.90 19.59; H188 3.11 7.91 17.81; H189 4.88 8.31 15.84; H190 6.21 10.62 16.39"}, "run_times": ["search for the step's paths with the learned potential PET-MAD and D3(BJ) (190 atoms): 12,218 s on 16 vCPUs (AMD EPYC).", "first guesses at the step's saddles with the learned potential PET-MAD and D3(BJ) (190 atoms): 547 s on 16 vCPUs (Intel Xeon).", "searches for saddles and their ends with a learned potential, and not DFT, 3 runs (190 atoms): 52 to 224 s each on one shared H100.", "relaxations with a learned potential, and not DFT, 2 runs (179 to 190 atoms): 56 to 60 s each on one shared H100.", "checks of the proposed structures with the learned potential PET-MAD and D3(BJ), 2 runs (190 atoms): 93 to 437 s each on 8 vCPUs (AMD EPYC).", "search for the lowest product with the learned potential PET-MAD and D3(BJ) (190 atoms): 856 s on 16 vCPUs (Intel Xeon).", "single points of a molecule or a capped cluster in HSE06-D3(BJ), ωB97M-V, r²SCAN+rVV10, in a triple-zeta basis, in PySCF, 2 runs (11 to 17 atoms): 70 to 90 s each on 8 vCPUs (AMD EPYC, Intel Xeon).", "single points of a molecule or a capped cluster in HSE06-D3(BJ), ωB97M-V, r²SCAN+rVV10, in a triple-zeta basis, in PySCF, 2 runs (31 to 37 atoms): 423 to 754 s each on 16 vCPUs (AMD EPYC, Intel Xeon).", "single points of a molecule or a capped cluster in HSE06-D3(BJ), ωB97M-V, r²SCAN+rVV10, in a triple-zeta basis, in PySCF, 4 runs (48 atoms): 601 to 784 s each on 32 vCPUs (AMD EPYC)."]}